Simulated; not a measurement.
{"formula": "Rb2MgHf2Se6", "space_group": "C2/m", "property": "electric field gradients and quadrupole couplings", "method": {"name": "r²SCAN+rVV10", "program": "dft", "known_error": "In our tests on 74 crystals, 83 quadrupole couplings of various elements lay typically 10% from the measured ones, and within 25% four times in five, though small ones can be far off."}, "notes": ["The gradients are for atoms at rest. Vzz is the tensor's principal value of largest size. A coupling is the size of eQVzz/h, for the isotope's tabulated quadrupole moment Q (Stone, IAEA, INDC(NDS)-0833, 2021). A site's number counts its element's sites in the structure's order.", "Spin–orbit coupling is left out, which can move the gradients at and beside Hf. In our tests it moved some heavy elements' by next to nothing, and Bi's in Bi₂Se₃ by over half.", "The remaining notes are on the crystal's structure and ground state.", "The gap in r²SCAN+rVV10 is typically 20 to 30% too narrow, by our tests.", "With spin–orbit coupling a gap in r²SCAN+rVV10 is usually too narrow, so it needn't be nearer the real one than the gap without."], "structure": {"cell": {"a": 6.726, "b": 11.644, "c": 8.347, "beta": 105.14}, "sites": [["Rb", "4g", 0, 0.164, 0], ["Mg", "2c", 0, 0, 0.5], ["Hf", "4h", 0, 0.3331, 0.5], ["Se", "4i", 0.284, 0, 0.312], ["Se", "8j", 0.2317, 0.1697, 0.6867]], "relaxed_in": "r²SCAN+rVV10", "starting_structure": "a calculated one from the Alexandria database"}, "values": {"sites": {"Rb": {"Vzz_1e21_V_per_m2": -6.05, "asymmetry": 0.09, "isotope": "87Rb", "quadrupole_coupling_size_MHz": 19.5, "highest_NQR_line_MHz": 9.78}, "Mg": {"Vzz_1e21_V_per_m2": -0.139, "asymmetry": 0.42, "Vzz_axis": "at 50° to its shortest bond (to Se)", "isotope": "25Mg", "quadrupole_coupling_size_MHz": 0.671, "highest_NQR_line_MHz": 0.195}, "Hf": {"Vzz_1e21_V_per_m2": -1.68, "asymmetry": 0.35, "isotope": "177Hf", "quadrupole_coupling_size_MHz": 137, "highest_NQR_line_MHz": 29.0}, "Se1": {"Vzz_1e21_V_per_m2": -1.25, "asymmetry": 0.15}, "Se2": {"Vzz_1e21_V_per_m2": -1.54, "asymmetry": 0.19}}}, "ground_state": {"method": "r²SCAN+rVV10", "program": "dft", "energy_above_hull_meV_per_atom": 0, "magnetic_order": "none"}, "run_times": {"this_property": ["r²SCAN+rVV10 single point with electric field gradients (11 atoms, 135 k-points): 18 s on 16 vCPUs (Intel Xeon)."]}}